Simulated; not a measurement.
{"formula": "RbPbCoCl5", "space_group": "C2/c", "property": "electric field gradients and quadrupole couplings", "method": {"name": "r²SCAN+U+rVV10 (U = 2.3 eV on Co)", "program": "dft", "known_error": "In our tests on 74 crystals, none a known magnet or with a U, 83 quadrupole couplings lay typically 10% from the measured ones, but small ones can be far off, and in four salts with nearly degenerate d orbitals Fe's Mössbauer splittings were mostly 1.6 to 3 times too large."}, "notes": ["The gradients are for atoms at rest. Vzz is the tensor's principal value of largest size. A coupling is the size of eQVzz/h, for the isotope's tabulated quadrupole moment Q (Stone, IAEA, INDC(NDS)-0833, 2021). A site's number counts its element's sites in the structure's order.", "Spin–orbit coupling is left out, which can move the gradients at and beside Pb. In our tests it moved some heavy elements' by next to nothing, and Bi's in Bi₂Se₃ by over half.", "We haven't compared a gradient at Pb with measurement, so the known error doesn't cover it.", "The gradients are those of the magnetic state, whose order, uneven filling of the orbitals or slight distortion can give a site a gradient or an asymmetry that the structure's symmetry forbids. Where it makes a site's atoms differ, the largest is given. An NQR line leaves out the hyperfine field of that order, which would split it.", "The remaining notes are on the crystal's structure and ground state.", "In our tests on five chlorides and bromides, the gap in r²SCAN with a U was up to 1.5 eV too narrow.", "With spin–orbit coupling a gap in r²SCAN+U+rVV10 is usually too narrow, so it needn't be nearer the real one than the gap without.", "r²SCAN+U+rVV10 can choose the wrong magnetic order, or give one to a crystal that really has none."], "caution": "Some of these results are doubtful; see the notes after them.", "structure": {"cell": {"a": 9.009, "b": 12.363, "c": 9.739, "beta": 113.53}, "sites": [["Rb", "4e", 0, 0.3589, 0.25], ["Pb", "4a", 0, 0, 0], ["Co", "4e", 0, 0.6858, 0.25], ["Cl", "4e", 0, 0.1057, 0.25], ["Cl", "8f", 0.124, 0.211, 0.6333], ["Cl", "8f", 0.1703, 0.4216, 0.9403]], "relaxed_in": "r²SCAN+U+rVV10 (U = 2.3 eV on Co)", "starting_structure": "a calculated one from the Alexandria database"}, "values": {"sites": {"Rb": {"Vzz_1e21_V_per_m2": 4.4, "asymmetry": 0.54, "isotope": "87Rb", "quadrupole_coupling_size_MHz": 14.2, "highest_NQR_line_MHz": 7.44}, "Pb": {"Vzz_1e21_V_per_m2": -22.1, "asymmetry": 0.21}, "Co": {"Vzz_1e21_V_per_m2": -1.7, "asymmetry": 0.97, "isotope": "59Co", "quadrupole_coupling_size_MHz": 17.3, "highest_NQR_line_MHz": 3.32}, "Cl1": {"Vzz_1e21_V_per_m2": 5.46, "asymmetry": 0.81, "Vzz_axis": "along c", "isotope": "35Cl", "quadrupole_coupling_size_MHz": 10.8, "highest_NQR_line_MHz": 5.96}, "Cl2": {"Vzz_1e21_V_per_m2": 9.15, "asymmetry": 0.48, "Vzz_axis": "at 14° to its shortest bond (to Co)", "isotope": "35Cl", "quadrupole_coupling_size_MHz": 18.1, "highest_NQR_line_MHz": 9.38}, "Cl3": {"Vzz_1e21_V_per_m2": 9.31, "asymmetry": 0.36, "Vzz_axis": "at 13° to its shortest bond (to Co)", "isotope": "35Cl", "quadrupole_coupling_size_MHz": 18.4, "highest_NQR_line_MHz": 9.39}}}, "ground_state": {"method": "r²SCAN+U+rVV10", "program": "dft", "energy_above_hull_meV_per_atom": 69, "magnetic_order": "antiferromagnetic"}, "notes_on_the_results": {"notes": ["By Löwdin's projections, Cl1's p orbital along the axis of Vzz holds 1.74 electrons, and the two across it 1.90 each on average; Cl2's p orbital along the axis of Vzz holds 1.77 electrons, and the two across it 1.92 each on average; Cl3's p orbital along the axis of Vzz holds 1.77 electrons, and the two across it 1.93 each on average. These counts move charge from anions to cations, so they compare only between sites with like neighbours, and to about 0.03 electron. In our tests an imbalance of under 0.2 electron followed the gradient poorly.", "Where the asymmetry is near 1, Vzz's sign and axis say little.", "The remaining notes are on the crystal's structure and ground state.", "The electrons with a U may settle in several states, and this is the lowest that a search found in this cell."]}, "run_times": {"this_property": ["r²SCAN+U+rVV10 single point with electric field gradients (16 atoms, 84 k-points, spin-polarised): 79 s on 16 vCPUs (Intel Xeon).", "r²SCAN+U+rVV10 single point (16 atoms, 84 k-points, spin-polarised): 40 s on 16 vCPUs (AMD EPYC).", "Together these used 32 vCPU-minutes."]}}